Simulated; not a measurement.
{"material": "amorphous Al₂O₃", "defect": "Cr in place of Al", "method": "These results are calculated by density functional theory, in the hybrid HSE06 unless a key names another functional. The film is modelled by 6 periodic cells, with no surface, which were chosen from 8 for a low energy and a wide gap. First the learned potential PET-MAD-S 1.6 quenched them from the melt at about 60 K/ps, with springs to keep hot anions from pairing. r²SCAN then aged each by keeping whichever of over 100 local disturbances lowered it, and r²SCAN+rVV10 relaxed it to zero stress. Plain r²SCAN then relaxed its atoms once more. Each site is a random Al atom of a cell. The film only relaxes about the defect, and isn't melted or annealed with it, so an impurity that was there during growth may be bonded otherwise. Our plane-wave PAW DFT code relaxed each charge at fixed volume and spin, first in r²SCAN (500 eV) from distorted starts and from the neighbouring charges' structures, and then in HSE06 (450 eV) from the best of those, and at some sites also from the bond that two holes make in the cell with nothing added, at the k-point (¼, ¼, ¼), with Γ too for the band edges. Spin–orbit coupling and zero-point motion are left out. Charged cells have Kumagai and Oba's correction, and vertical levels that of Gake et al., both in our own code, with the film's dielectric constants from perturbation theory in r²SCAN, at Γ in one to three of its cells. A carrier that is trapped away from the defect gets a point charge of its own, even in a neutral cell. Where such a neutral has one pair and no spin, the defect's point charge is shifted by the dipole of the ions' moves. With a distant carrier the correction is rough, and can be off by more than the error stated below.", "known_error": "In our tests, mostly on vacancies, H and main-group guests in oxides and nitrides, a site's thermodynamic level in HSE06 moved by 0.05 eV in VASP at the same structures (root mean square), by 0.2 in a cell four times as large, and by 0.2 with 60% more starts, which moved a mean of six sites by 0.1. Most hardly moved, and a few by 1 eV or more. Those starts moved HSE06's vertical levels by 0.4 eV, and formation energies in both HSE06 and r²SCAN by 0.2, apart from two sites in Si₃N₄. Where we compared them, HSE06's gaps of such cells lay from about 1.5 eV under measured ones (SiO₂ and AlN) to about 1 over (Nb₂O₅), so whether a level near an edge is in a real film's gap isn't settled.", "check_against_measurements": "In HSE06, eleven vertical levels in amorphous oxides were 0.9 eV from measured absorption, photoemission and detrapping energies (root mean square), which misses our bar of 0.6, though an absorption also has the attraction that these leave out. The error in a change was 1.2 eV, against 2.1 for predicting none. HSE06's thermodynamic levels in two silicate glasses failed against redox potentials in melts: under 80% of pairs were in order, and changes were worse than predicting none. A melt compensates each charge and these cells don't, and the errors follow the defect's charge, by about 1 eV for each unit.", "definitions": "A level is the Fermi level at which two relaxed charges are equal in energy, whatever barrier lies between them. A vertical level keeps the atoms of its first charge, and has no attraction between electron and hole. Each method's edges are its own highest filled and lowest empty levels of the same cell with nothing added. They can be tail states, and they and the film's own traps can lie on the miscoordinated atoms that a fast quench leaves. U is the level at which a charge gains an electron less that at which it loses one. It is given only at sites where every carrier is on or beside the defect, and the spin on the Cr changes in both steps with no bond between anions made or broken, so its mean needn't be the difference of the mean levels. A carrier counts as spread if under about half of it lies in a sphere of 15 atoms' volume. So small a cell can't hold a shallow, hydrogen-like state. A state with no unpaired electron is spin-restricted. Each method has its own state of each charge, which is the lowest that it found before any correction, except that one with a spread carrier has to be 0.7 eV lower to count, and one with a carrier trapped elsewhere 0.5 eV. Charges that weren't tried can be lower, as the film itself can trap further carriers. A bond is any contact within 0.45 Å of the covalent radii's sum that no third atom bridges at over 80°. But two cations, or two anions, that have two N or O neighbours in common count as bonded only if they share a filled orbital near the gap. Formation energies have the Fermi level at the method's own valence edge, and exchange atoms with bcc Cr and fcc Al. They leave out what the glass itself gained, where undoing the defect shows a gain. If the Cr held all the change, its formal valence would be the charge plus 3.", "charges_tried": ["+3", "+2", "+1", "0", "−1"], "sites": 6, "levels": [{"charges": "+3/+2", "above_valence_edge_in_hse06_ev": {"mean": 0.0, "standard_deviation": 0.49, "sites": 6}, "below_conduction_edge_in_hse06_ev": {"mean": 5.47, "standard_deviation": 0.46, "sites": 6}, "above_valence_edge_by_site_in_hse06_ev": [-0.25, 0.68, 0.32, -0.34, 0.21, -0.64], "above_valence_edge_where_all_carriers_are_on_or_beside_the_defect_in_hse06_ev": {"mean": -0.44, "standard_deviation": 0.28, "sites": 2}, "above_valence_edge_in_r2scan_ev": {"mean": -0.92, "standard_deviation": 0.2, "sites": 6}, "notes_on_hse06": ["At 3 of the 6 sites it lies below the valence edge, so charge +3 is at best metastable.", "At 2 of the 6 sites a carrier lies mainly on the film's atoms beyond the defect's first neighbours at charge +3, in a trap that the film has anyway or that the defect made.", "At 2 of the 6 sites a carrier lies mainly on the film's atoms beyond the defect's first neighbours at charge +3 and +2, in a trap that the film has anyway or that the defect made."]}, {"charges": "+2/+1", "above_valence_edge_in_hse06_ev": {"mean": 0.32, "standard_deviation": 0.18, "sites": 6}, "below_conduction_edge_in_hse06_ev": {"mean": 5.15, "standard_deviation": 0.28, "sites": 6}, "above_valence_edge_by_site_in_hse06_ev": [0.26, 0.08, 0.51, 0.16, 0.46, 0.42], "above_valence_edge_where_all_carriers_are_on_or_beside_the_defect_in_hse06_ev": {"mean": 0.31, "standard_deviation": 0.18, "sites": 4}, "above_valence_edge_in_r2scan_ev": {"mean": -0.24, "standard_deviation": 0.3, "sites": 6}, "notes_on_hse06": ["At 2 of the 6 sites a carrier lies mainly on the film's atoms beyond the defect's first neighbours at charge +2, in a trap that the film has anyway or that the defect made."]}, {"charges": "+1/0", "above_valence_edge_in_hse06_ev": {"mean": 1.35, "standard_deviation": 0.44, "sites": 6}, "below_conduction_edge_in_hse06_ev": {"mean": 4.11, "standard_deviation": 0.54, "sites": 6}, "above_valence_edge_by_site_in_hse06_ev": [1.42, 1.0, 0.9, 1.12, 1.64, 2.04], "above_valence_edge_in_r2scan_ev": {"mean": 0.91, "standard_deviation": 0.39, "sites": 6}}, {"charges": "0/−1", "above_valence_edge_in_hse06_ev": {"mean": 4.09, "standard_deviation": 0.59, "sites": 6}, "below_conduction_edge_in_hse06_ev": {"mean": 1.37, "standard_deviation": 0.49, "sites": 6}, "above_valence_edge_by_site_in_hse06_ev": [4.44, 5.07, 4.09, 3.87, 3.41, 3.68], "above_valence_edge_in_r2scan_ev": {"mean": 3.54, "standard_deviation": 0.61, "sites": 6}}, {"charges": "+3/+1", "above_valence_edge_in_hse06_ev": {"mean": 0.16, "standard_deviation": 0.24, "sites": 6}, "below_conduction_edge_in_hse06_ev": {"mean": 5.31, "standard_deviation": 0.26, "sites": 6}, "above_valence_edge_by_site_in_hse06_ev": [0.01, 0.38, 0.41, -0.09, 0.33, -0.11], "above_valence_edge_where_all_carriers_are_on_or_beside_the_defect_in_hse06_ev": {"mean": -0.05, "standard_deviation": 0.08, "sites": 2}, "above_valence_edge_in_r2scan_ev": {"mean": -0.58, "standard_deviation": 0.19, "sites": 6}, "notes_on_hse06": ["At 4 of the 6 sites a carrier lies mainly on the film's atoms beyond the defect's first neighbours at charge +3, in a trap that the film has anyway or that the defect made.", "At 2 of the 6 sites it lies below the valence edge, so charge +3 is at best metastable."]}], "vertical_levels": [{"from_charge": "+3", "to_charge": "+2", "above_valence_edge_in_hse06_ev": {"mean": 1.39, "standard_deviation": 1.03, "sites": 2}, "below_conduction_edge_in_hse06_ev": {"mean": 4.08, "standard_deviation": 0.75, "sites": 2}, "above_valence_edge_by_site_in_hse06_ev": [2.12, null, null, null, null, 0.67], "notes_on_hse06": ["At 4 of the 6 sites there is no value, as a carrier lay away from the defect, the orbital nearest the gap wasn't the defect's, the changed state wasn't found on it, or a calculation failed. Any mean leaves such sites out."]}, {"from_charge": "+2", "to_charge": "+1", "above_valence_edge_in_hse06_ev": {"mean": 1.75, "standard_deviation": 0.18, "sites": 4}, "below_conduction_edge_in_hse06_ev": {"mean": 3.7, "standard_deviation": 0.33, "sites": 4}, "above_valence_edge_by_site_in_hse06_ev": [1.78, 1.48, null, null, 1.9, 1.84], "notes_on_hse06": ["At 2 of the 6 sites there is no value, as a carrier lay away from the defect, the orbital nearest the gap wasn't the defect's, the changed state wasn't found on it, or a calculation failed. Any mean leaves such sites out."]}, {"from_charge": "+1", "to_charge": "0", "above_valence_edge_in_hse06_ev": {"mean": 2.94, "standard_deviation": 0.79, "sites": 6}, "below_conduction_edge_in_hse06_ev": {"mean": 2.52, "standard_deviation": 0.91, "sites": 6}, "above_valence_edge_by_site_in_hse06_ev": [2.88, 2.19, 2.17, 2.6, 3.99, 3.8]}, {"from_charge": "0", "to_charge": "+1", "above_valence_edge_in_hse06_ev": {"mean": -0.09, "standard_deviation": 0.18, "sites": 6}, "below_conduction_edge_in_hse06_ev": {"mean": 5.55, "standard_deviation": 0.21, "sites": 6}, "above_valence_edge_by_site_in_hse06_ev": [0.16, -0.08, -0.29, -0.23, -0.19, 0.09], "notes_on_hse06": ["At 4 of the 6 sites it lies within the valence band."]}, {"from_charge": "0", "to_charge": "−1", "above_valence_edge_in_hse06_ev": {"mean": 5.53, "standard_deviation": 0.41, "sites": 5}, "below_conduction_edge_in_hse06_ev": {"mean": -0.09, "standard_deviation": 0.3, "sites": 5}, "above_valence_edge_by_site_in_hse06_ev": [5.83, null, 6.09, 5.34, 5.32, 5.09], "notes_on_hse06": ["At 3 of the 6 sites it lies within the conduction band.", "At 1 of the 6 sites there is no value, as a carrier lay away from the defect, the orbital nearest the gap wasn't the defect's, the changed state wasn't found on it, or a calculation failed. Any mean leaves such sites out."]}, {"from_charge": "−1", "to_charge": "0", "above_valence_edge_in_hse06_ev": {"mean": 2.38, "standard_deviation": 0.68, "sites": 6}, "below_conduction_edge_in_hse06_ev": {"mean": 3.09, "standard_deviation": 0.55, "sites": 6}, "above_valence_edge_by_site_in_hse06_ev": [3.02, 3.07, 2.53, 2.37, 1.28, 1.97]}], "u_by_charge_in_hse06_ev": {"+2": {"mean": 1.06, "sites": 1}, "+1": {"mean": 1.22, "standard_deviation": 0.29, "sites": 4}, "0": {"mean": 2.74, "standard_deviation": 0.92, "sites": 6}}, "states_in_hse06": [{"charge": "+3", "sites_by_where_its_carriers_lie": {"some trapped elsewhere in the film": 4, "on or beside the defect": 2}, "sites_where_it_is_the_lowest_of_the_charges_tried_somewhere_in_the_gap": 3, "sites_by_unpaired_electrons": {"2": 5, "0": 1}, "sites_by_element_with_most_spin": {"Cr": 5}, "sites_with_a_new_bond_between_anions": {"O–O": 4}, "the_guests_spin_and_bonds_are_of": "the 2 of these sites with no carrier elsewhere", "spin_on_the_added_Cr_where_the_state_has_unpaired_electrons": {"mean": 1.9, "sites": 1}, "bonds_of_the_added_Cr": {"O": {"mean_number": 4.5, "mean_length_angstrom": 1.75}}, "formation_energy_in_r2scan_ev": {"mean": 3.09, "standard_deviation": 0.49, "sites": 6}}, {"charge": "+2", "sites_by_where_its_carriers_lie": {"on or beside the defect": 4, "some trapped elsewhere in the film": 2}, "sites_where_it_is_the_lowest_of_the_charges_tried_somewhere_in_the_gap": 5, "sites_by_unpaired_electrons": {"1": 4, "3": 2}, "sites_by_element_with_most_spin": {"Cr": 6}, "sites_with_a_new_bond_between_anions": {"O–O": 1}, "the_guests_spin_and_bonds_are_of": "the 4 of these sites with no carrier elsewhere", "spin_on_the_added_Cr_where_the_state_has_unpaired_electrons": {"mean": 1.07, "standard_deviation": 0.09, "sites": 4}, "bonds_of_the_added_Cr": {"O": {"mean_number": 5.0, "mean_length_angstrom": 1.81}}, "formation_energy_in_r2scan_ev": {"mean": 2.17, "standard_deviation": 0.46, "sites": 6}}, {"charge": "+1", "sites_by_where_its_carriers_lie": {"on or beside the defect": 6}, "sites_where_it_is_the_lowest_of_the_charges_tried_somewhere_in_the_gap": 6, "sites_by_unpaired_electrons": {"2": 6}, "sites_by_element_with_most_spin": {"Cr": 6}, "spin_on_the_added_Cr_where_the_state_has_unpaired_electrons": {"mean": 1.94, "standard_deviation": 0.06, "sites": 6}, "bonds_of_the_added_Cr": {"O": {"mean_number": 5.0, "mean_length_angstrom": 1.87}}, "formation_energy_in_r2scan_ev": {"mean": 1.93, "standard_deviation": 0.24, "sites": 6}}, {"charge": "0", "sites_by_where_its_carriers_lie": {"on or beside the defect": 6}, "sites_where_it_is_the_lowest_of_the_charges_tried_somewhere_in_the_gap": 6, "sites_by_unpaired_electrons": {"3": 6}, "sites_by_element_with_most_spin": {"Cr": 6}, "spin_on_the_added_Cr_where_the_state_has_unpaired_electrons": {"mean": 2.8, "standard_deviation": 0.02, "sites": 6}, "bonds_of_the_added_Cr": {"O": {"mean_number": 5.2, "mean_length_angstrom": 1.96}}, "formation_energy_in_r2scan_ev": {"mean": 2.84, "standard_deviation": 0.46, "sites": 6}}, {"charge": "−1", "sites_by_where_its_carriers_lie": {"on or beside the defect": 6}, "sites_where_it_is_the_lowest_of_the_charges_tried_somewhere_in_the_gap": 6, "sites_by_unpaired_electrons": {"4": 6}, "sites_by_element_with_most_spin": {"Cr": 6}, "spin_on_the_added_Cr_where_the_state_has_unpaired_electrons": {"mean": 3.66, "standard_deviation": 0.03, "sites": 6}, "bonds_of_the_added_Cr": {"O": {"mean_number": 4.8, "mean_length_angstrom": 2.06}}, "formation_energy_in_r2scan_ev": {"mean": 6.38, "standard_deviation": 0.45, "sites": 6}}], "film": {"cells": 6, "atoms_in_a_cell": {"Al": 44, "O": 66}, "atoms_of_all_its_cells_by_number_of_bonds_in_r2scan": {"Al": {"4": 123, "5": 122, "6": 19}, "O": {"2": 13, "3": 342, "4": 41}}, "density_in_r2scan_rvv10_g_per_cm3": 3.18, "static_dielectric_constant_in_r2scan": 7.95, "electronic_dielectric_constant_in_r2scan": 2.79, "gap_in_hse06_ev": 5.46, "gap_in_r2scan_ev": 4.36, "cells_found_to_trap_one_hole_stably_with_nothing_added_in_hse06": "6 of 6", "level_of_that_hole_above_valence_edge_in_hse06_ev": {"mean": 0.62, "standard_deviation": 0.25, "sites": 6}, "cells_found_to_trap_one_electron_stably_with_nothing_added_in_hse06": "0 of 6"}, "run_times": ["a batch of r²SCAN relaxations in our DFT code, 138 runs (110 atoms): 11 to 640 s each on 16 vCPUs (AMD EPYC, Intel Xeon).", "a batch of r²SCAN single points in our DFT code, 6 runs (110 atoms): 9 to 12 s each on 16 vCPUs (AMD EPYC).", "a batch of HSE06 relaxations in our DFT code, 49 runs (110 atoms): 33 to 831 s each on 16 vCPUs (AMD EPYC, Intel Xeon).", "a batch of HSE06 single points in our DFT code, 12 runs (110 atoms): 19 to 1,037 s each on 16 vCPUs (AMD EPYC).", "a further HSE06 relaxation in our DFT code, 5 runs (110 atoms): 171 to 1,320 s each on 16 vCPUs (Intel Xeon).", "a further HSE06 relaxation in our DFT code, 9 runs (110 atoms): 380 to 1,882 s each on 8 vCPUs (Intel Xeon).", "a further r²SCAN relaxation in our DFT code, 3 runs (110 atoms): 27 to 101 s each on 16 vCPUs (Intel Xeon).", "a further HSE06 single point in our DFT code (110 atoms): 118 s on 16 vCPUs (Intel Xeon).", "a further r²SCAN relaxation in our DFT code, 4 runs (110 atoms): 124 to 276 s each on 8 vCPUs (Intel Xeon)."]}